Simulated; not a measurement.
{"formula": "CdTe", "space_group": "F-43m", "property": "a dopant's or impurity's charge states, levels and formation energy", "of": {"defect": "Bi on Cd's site"}, "series": ["Guests on Cd's site in CdTe (F-43m)", "Bi on Cd's site in different crystals"], "results": {"r²SCAN+rVV10": {"method": {"name": "r²SCAN+rVV10 supercell at one k-point, searched from several starting structures in PBEsol, corrected for its size, and set against HSE06's band edges, with the energies of the states that are stable or nearly so from a larger supercell of 128 atoms at four k-points", "program": "VASP 6.6.1 for the supercells and the alignment of the band edges, and our DFT code for the host's permittivities, gap in HSE06 and competing phases, with our own scripts for the search, the relaxations and the size correction", "known_error": "As it's run here, against 16 measured levels of s and p elements on a site (12 in Si or Ge), this method was 0.09 eV off on average, or 7% of the gap (34% at worst), where guessing mid-gap is 31% off. That passed our mark. It gave no value for 2 more. The tests of the method as it's run here weren't blind: the calculation, and our rules for which values count, were refined after results on those cases had been seen, though nothing was fitted to them. Formation energies were checked only for 8 interstitial 3d metals in Si, and were 0.43 eV (16%) from measured ones on average, and mostly too low.", "formation_energies": "They are VASP's, all lowered by 0.01 eV, which is our DFT code's difference from it on single points at a charge of +1, each with its own elements. That is because VASP's PAW files here are lighter."}, "values": {"host_band_gap_in_HSE06_eV": 1.57, "stable_charges": [1, 0], "further_charges_may_be_stable": true, "transition_levels": [{"charges": "+1/0", "rests_on": "the carrier's orbital in the distorted cell without it, which avoids self-interaction", "above_valence_band_eV": 1.35, "below_conduction_band_eV": 0.22, "kind": "electron localised at the defect"}], "formation_energy_with_fermi_level_at_valence_band_top_eV": {"+1": 0.06, "0": 1.41, "-1": 3.27}, "formation_energy_with_fermi_level_in_mid_gap_eV": 0.84, "growth_for_these_energies": {"favours_the_defect": "most", "chemical_potentials_from_elements_at_0_K_eV": {"Bi": 0.0, "Cd": -0.59}, "in_equilibrium_with": ["solid Bi₈Te₇ from the Materials Project", "solid Bi₂Te₃ from the Materials Project"]}, "unpaired_electrons": {"+1": 0, "0": 1}}, "bader_charges": {"method": "Bader's partition of r²SCAN+rVV10's density in our DFT code, on VASP's structures and spins, in units of e. They are usually much smaller than formal charges.", "by_the_cell's_charge": {"+1": {"guest": 0.8, "atom_that_it_replaces": 0.61, "nearest_neighbours": [{"element": "Te", "count": 4, "mean_charge": -0.56, "in_the_perfect_crystal": -0.61}]}}}, "second_code": {"method": "Our DFT code repeated the stable states in r²SCAN+rVV10 as single points on VASP's structures and spins, with its own PAW files and its own energies of the elements. It then searched each for a lower electronic state, with the spin free and the atoms held. The structures, the band edges, any change in a larger supercell and any hydrogen-like estimate are taken from the first calculation, so those aren't checked. For a localised carrier only the closed shell at its structure was repeated, since its energy is taken from that.", "levels_above_valence_band": {"(+1/0)": {"VASP_eV": 1.35, "dft_eV": 1.36, "difference_as_percent_of_the_gap": 0.5}}, "formation_energy_from_the_elements_in_mid_gap": {"VASP_eV": 1.44, "dft_eV": 1.43, "difference_as_percent": -1.0}, "search_by_charge": {"+1": "It found no state more than 0.05 eV lower."}}}, "HSE06": {"method": {"name": "HSE06 supercell at one k-point, with the atoms relaxed from where r²SCAN+rVV10 left them after a search in PBEsol, and corrected for its size, with r²SCAN+rVV10's changes of energy in a larger supercell of 128 atoms at four k-points", "program": "Our DFT code, after the semilocal runs in VASP 6.6.1, with our own scripts for the search, the relaxations and the size correction", "known_error": "As it's run here, against 18 measured levels of s and p elements on a site (13 in Si or Ge), this method was 0.08 eV off on average, or 9% of the gap (36% at worst), and mostly too high, where guessing mid-gap is 32% off. That passed our mark. The tests of the method as it's run here weren't blind: the calculation, and our rules for which values count, were refined after results on those cases had been seen, though nothing was fitted to them."}, "values": {"host_band_gap_eV": 1.57, "stable_charges": [1, 0], "further_charges_may_be_stable": true, "transition_levels": [{"charges": "+1/0", "above_valence_band_eV": 1.51, "below_conduction_band_eV": 0.06}]}}, "DD-RSH-CAM": {"method": {"name": "DD-RSH-CAM supercell at one k-point, with the atoms relaxed from where r²SCAN+rVV10 left them after a search in PBEsol, and corrected for its size, with r²SCAN+rVV10's changes of energy in a larger supercell of 128 atoms at four k-points", "program": "Our DFT code, after the semilocal runs in VASP 6.6.1, with our own scripts for the search, the relaxations and the size correction", "known_error": "As it's run here, against 16 measured levels of s and p elements on a site (13 in Si or Ge), this method was 0.10 eV off on average, or 10% of the gap (42% at worst), and mostly too high, where guessing mid-gap is 31% off. That passed our mark. It gave no value for 2 more. The tests of the method as it's run here weren't blind: the calculation, and our rules for which values count, were refined after results on those cases had been seen, though nothing was fitted to them."}, "values": {"host_band_gap_eV": 1.96, "stable_charges": [1, 0], "further_charges_may_be_stable": true, "transition_levels": [{"charges": "+1/0", "above_valence_band_eV": 1.68, "below_conduction_band_eV": 0.28}], "capture_of_a_carrier": {"charge_before": 0, "captures": "hole", "zero_phonon_line_eV": 1.68, "relaxation_energy_eV": 0.62, "mean_phonon_energy_meV": 9, "huang_rhys_factor": 73.1, "classical_barrier_to_nonradiative_capture_eV": 0.45, "emission_peak_if_radiative_eV": 1.06, "emission_width_at_300_K_eV": 0.42}}}}, "formation_energy_from_the_elements_in_mid_gap": {"about": "The guest comes from its element at 0 K, and any atom that it replaces returns to its own, so no compound limits their chemical potentials. The Fermi level is in the middle of HSE06's gap, and each method has its own lowest charge there. The elements have r²SCAN's structures and magnetic orders in each method, but for weak moments and moves worth under 0.05 eV, and any change that r²SCAN found in a larger supercell is added in each. Unless it's noted otherwise, the r²SCAN and rev-vdW-DF2 values are VASP's, shifted by our DFT code's difference from it on single points in r²SCAN. The HSE06 value comes from the same code and supercells as its levels, with no dispersion forces. The rev-vdW-DF2 value comes from single points in VASP on r²SCAN's structures and spins, at each charge within 0.5 eV of the lowest in r²SCAN. HSE06's and rev-vdW-DF2's formation energies haven't been checked against measurements.", "r²SCAN+rVV10": {"program": "VASP, shifted towards our DFT code", "charge": 1, "energy_eV": 1.43}, "HSE06": {"program": "our DFT code", "charge": 1, "energy_eV": 1.59, "by_charge_with_fermi_level_at_valence_band_top_eV": {"+1": 0.8, "0": 2.32}}, "rev-vdW-DF2": {"program": "VASP, shifted towards our DFT code", "charge": 1, "energy_eV": 1.24}, "agreement": {"on_the_sign": "they agree", "spread_eV": 0.35, "spread_as_percent_of_the_mean_size": 25}}, "explaining_quantities": {"about": "These are for the first supercell, and the charges that came out stable, except those whose energy is only an estimate. Each functional relaxes from the last one's structure, and stops once it's predicted to gain under 8 meV more (16 in r²SCAN, after its first step), so distances may be a few hundredths of an Å off its own minimum, or still the last one's. One k-point can split bonds that should be equal, by as much as 6% for a soft centre in a narrow gap, and so a splitting of that size doesn't show a real distortion. A guest's move off its site may be false too. Orbitals are Kohn–Sham ones at the supercell's one k-point, which misses the band edges, and count from that functional's own valence-band top with no correction for the cell's charge, so they aren't transition levels. The nearest atoms needn't all be bonded.", "host_band_edges_on_r²SCAN+rVV10's_structure_with_the_mean_potentials_aligned": {"r²SCAN+rVV10": {"valence_band_top_eV": 0.0, "conduction_band_bottom_eV": 1.17}, "HSE06": {"valence_band_top_eV": -0.25, "conduction_band_bottom_eV": 1.32}}, "host_static_permittivity_in_r²SCAN_principal_values": [10.4, 10.4, 10.4], "r²SCAN+rVV10": {"moments_and_shares": "within VASP's atomic spheres", "nearest_atoms_of_the_replaced_atom_Å": {"Te": [2.81, 2.82, 2.83, 2.83]}, "by_charge": {"+1": {"no_atom_moved_in_this_functional": true, "nearest_atoms_Å": {"Te": [2.98, 2.99, 3.03, 3.04]}, "guest_off_its_site_Å": 0.14, "largest_move_of_a_host_atom_Å": 0.3, "the_cell's_moment_μB": 0, "highest_filled_orbital": {"eV": -0.12, "percent_on_the_guest": 0}, "lowest_empty_orbital": {"eV": 1.85, "percent_on_the_guest": 47}}, "0": {"nearest_atoms_Å": {"Te": [2.98, 3.01, 3.01, 3.39]}, "guest_off_its_site_Å": 0.96, "largest_move_of_a_host_atom_Å": 0.45, "percent_of_the_trapped_carrier_on_the_guest": 59}}}, "HSE06": {"moments_and_shares": "Hirshfeld's and Voronoi's, in our DFT code", "nearest_atoms_of_the_replaced_atom_Å": {"Te": [2.81, 2.82, 2.83, 2.83]}, "by_charge": {"+1": {"nearest_atoms_Å": {"Te": [2.94, 2.95, 3.0, 3.01]}, "guest_off_its_site_Å": 0.13, "largest_move_of_a_host_atom_Å": 0.27, "the_cell's_moment_μB": 0, "highest_filled_orbital": {"eV": -0.1, "percent_on_the_guest": 9}, "lowest_empty_orbital": {"eV": 2.33, "percent_on_the_guest": 33}}, "0": {"nearest_atoms_Å": {"Te": [2.95, 3.0, 3.0, 3.44]}, "guest_off_its_site_Å": 1.0, "largest_move_of_a_host_atom_Å": 0.43, "the_cell's_moment_μB": 1, "moment_on_the_guest_μB": 0.58, "highest_filled_orbital": {"eV": 0.95, "percent_on_the_guest": 46}, "lowest_empty_orbital": {"eV": 2.16, "percent_on_the_guest": 47}}}}, "DD-RSH-CAM": {"moments_and_shares": "Hirshfeld's and Voronoi's, in our DFT code", "nearest_atoms_of_the_replaced_atom_Å": {"Te": [2.81, 2.82, 2.83, 2.83]}, "by_charge": {"+1": {"nearest_atoms_Å": {"Te": [2.96, 2.96, 3.02, 3.02]}, "guest_off_its_site_Å": 0.15, "largest_move_of_a_host_atom_Å": 0.29, "the_cell's_moment_μB": 0, "highest_filled_orbital": {"eV": -0.07, "percent_on_the_guest": 9}, "lowest_empty_orbital": {"eV": 2.61, "percent_on_the_guest": 36}}, "0": {"nearest_atoms_Å": {"Te": [2.94, 2.99, 2.99, 3.42]}, "guest_off_its_site_Å": 1.01, "largest_move_of_a_host_atom_Å": 0.42, "the_cell's_moment_μB": 1, "moment_on_the_guest_μB": 0.58, "highest_filled_orbital": {"eV": 1.04, "percent_on_the_guest": 46}, "lowest_empty_orbital": {"eV": 2.47, "percent_on_the_guest": 47}}}}}, "structure": {"host": {"relaxed_in": "r²SCAN+rVV10", "relaxed_by": "our DFT code", "cell": {"a": 6.517}, "sites": [["Cd", "4a", 0, 0, 0], ["Te", "4c", 0.25, 0.25, 0.25]], "starting_structure": "a measured one from the Crystallography Open Database"}, "defect_in_r²SCAN+rVV10": {"supercell_vectors_Å": [[9.775, 0.0, -9.775], [0.0, 9.775, -9.775], [9.775, 9.775, 0.0]], "the_16_nearest_atoms_from_the_guest_by_charge_Å": {"+1": [["Te", 1.67, 1.82, 1.67], ["Te", -1.67, 1.83, -1.68], ["Te", 1.83, -1.59, -1.83], ["Te", -1.82, -1.59, 1.84], ["Cd", -3.31, -3.17, 0.01], ["Cd", 0.01, -3.16, 3.32], ["Cd", 3.32, -3.17, -0.02], ["Cd", 0.02, -3.16, -3.33], ["Cd", -3.26, 0.07, -3.26], ["Cd", 3.27, 0.07, 3.27], ["Cd", 0.09, 3.41, -3.29], ["Cd", -3.29, 3.42, 0.08], ["Cd", -0.07, 3.42, 3.3], ["Cd", 3.31, 3.42, -0.07], ["Cd", -3.38, 0.22, 3.36], ["Cd", 3.37, 0.22, -3.38]], "0": [["Te", -1.24, 2.41, -1.24], ["Te", -1.46, -1.11, 2.38], ["Te", 2.39, -1.11, -1.46], ["Te", 1.87, 2.13, 1.86], ["Cd", 0.5, -2.62, -2.91], ["Cd", -2.91, -2.62, 0.49], ["Cd", -2.84, 0.72, -2.84], ["Te", -1.14, -4.11, -1.15], ["Cd", 0.46, -2.6, 3.81], ["Cd", 3.82, -2.6, 0.46], ["Te", -1.15, -0.91, -4.42], ["Te", -4.42, -0.92, -1.16], ["Cd", -2.88, 0.83, 3.85], ["Cd", 3.86, 0.82, -2.88], ["Cd", 0.56, 3.98, -2.78], ["Cd", -2.78, 3.99, 0.55]]}}}, "notes": {"on all the methods": ["Charges from +3 to −1 were calculated, in a supercell of 54 atoms whose images lie 13.8 Å apart. There, at one mean-value k-point, away from Γ, VASP relaxed 54 defect structures with PBEsol, and then, with r²SCAN+rVV10, the best at each charge that the defect held. A relaxation stops, often at its first step in the second functional, once it is predicted to gain under 4 meV more in the first or 8 meV in the second (16 after its first step), and that gain is counted. One that runs out of steps may have up to 50 meV left. The size correction (after Kumagai and Oba) uses a static permittivity of 10.4. Of the structures in PBEsol, 28 began from random distortions, at charges of +1, 0 and −1. Where PBEsol left other forms near the best there, the lowest few were relaxed in r²SCAN+rVV10 too. Last, four in PBEsol began from the best structure of a nearby charge. That stage found no clearly lower state that is counted.", "Spin–orbit coupling is left out, and could move a level in the 6p shell of Bi by half an eV or more, though hardly one in its 6s shell.", "Only the nearest neighbours are listed, so longer bonds may be left out.", "Every value leaves out spin–orbit coupling, which in r²SCAN+rVV10 narrows the host's gap by 0.26 eV (22%).", "The host was relaxed with its symmetry kept. On a coarser k-mesh that both codes took, VASP's gap with the supercell's PAW files differs from our DFT code's in HSE06 by −0.092 eV (−5.8%), and in DD-RSH-CAM by −0.060 eV (−3.1%). The conduction-band bottom is set by our DFT code's gap, so depths below it from VASP's cells would change by as much against VASP's own.", "DD-RSH-CAM's share of exact exchange comes from the electronic permittivity in r²SCAN, and wasn't made self-consistent. Fitted to the screening in the random-phase approximation on r²SCAN's bands, its inverse range is 1.14 Å⁻¹.", "The search can still miss a lower structure. In 91 settled defects of a random sample, twelve further random starting structures at each charge that they held lowered the least energy at some Fermi level by over 0.1 eV in 11, in r²SCAN's first supercell. The median of those falls was 0.4 eV (17% of the gap), and the largest 1.9 eV. Counting unstable charges too, 27 of 424 states fell by over 0.1 eV. This record's values include no such further random structures.", "To scale any error here, 0.1 eV is 6.3% of this crystal's gap in HSE06. The tests and other runs of ours that the methods' notes cite mostly used earlier builds of the programs."], "on r²SCAN+rVV10": ["Aligned by the mean electrostatic potential, HSE06's valence-band top lies 0.25 eV below r²SCAN+rVV10's, and its conduction-band bottom 0.15 eV above r²SCAN+rVV10's, whose gap is 1.17 eV with the supercell's settings. Unless it is said below, a deep level stays put while those edges move, so its depth changes by that edge's shift.", "With r²SCAN+rVV10, VASP also relaxed the states that are stable or nearly so in a larger supercell, of 128 atoms whose images lie 18.4 Å apart, and corrected them likewise. That changed their energies by +0.04 eV at +1, +0.10 eV at 0, +0.09 eV at 0 with the electron trapped and +0.07 eV at −1. In that cell they and the perfect crystal were last relaxed with four k-points in place of one, which by itself changed their energies by up to 0.02 eV, except that a state with a trapped or a widely spread carrier kept one, and takes that change from a state without it. The results include those changes, while the structures and the relaxation that follows a capture are the first cell's. Any other charge takes the change of the nearest one that was repeated without a trapped carrier. Counting from the valence-band top, the first cell alone gave (+1/0) at 1.30 eV.", "At the level (+1/0) the electron is localised on a single Bi (one with 4 Te neighbours). Its energy is taken from the orbital that it fills, in the distorted cell with that orbital empty, since r²SCAN would spread it out, and moves with the conduction-band bottom from r²SCAN to HSE06. It isn't known whether the defect can turn negative, since no starting structure put a second electron into the first one's distortion.", "At a charge of +1, it has 4 Te at 2.98 to 3.04 Å, where Cd had 4 Te at 2.82 Å. At a charge of 0 the defect has the localised electron. 59% of its orbital is on one Bi, with 16% on one Te nearby. The Bi's 4 bonds to Te, of 2.98 to 3.04 Å, change by between −0.03 and +0.41 Å. The Bi moves 0.72 Å relative to those neighbours.", "At a charge of −1 it or the atoms near it can rearrange, but the best such structure that was found misses being stable by 0.28 eV where it comes nearest: it has 1 Cd at 2.91 Å and 3 Te at 3.01 to 3.08 Å, where Cd had 4 Te at 2.82 Å (of which 1 Te is now 3.56 Å away), and lies 1.1 Å off the site, and one Te atom has moved 1.0 Å away from the defect's site.", "The atoms then move, by 14.6 amu^½ Å in mass-weighted distance, and give 0.54 eV to phonons, so the emission peaks at 0.81 eV. Of that relaxation, 0.06 eV is the correction for the cell's size, mostly for the ions' polarisation beyond it. The motion and its forces are only those within the cell. By the forces that set off that motion, the phonons' mean energy is 9 meV, and so the Huang–Rhys factor is 62. That makes the band 0.16 eV wide at half its height in the cold, and 0.40 eV at 300 K. The two states' parabolas cross 0.30 eV up, which is the classical barrier to capture without light. Any error in HSE06's gap passes into these energies. Stiff modes rule the phonons' mean energy, so the Huang–Rhys factor is a lower bound. In our tests of an earlier version of this method in GaN, emission peaks were 0.15 to 0.9 eV too low, or 4 to 26% of its gap. This capture's relaxation rests on one k-point in the first supercell, and has no usable check on more. ", "The chemical potentials rest on energies at 0 K in r²SCAN+rVV10, by our DFT code, of the elements, the host and any competing phases, each relaxed within its symmetry and searched for lower magnetic states in small cells. Those phases were picked from lists of known and predicted crystals by earlier calculations and learned potentials' estimates, so one may have been missed. Unmeasured cells that seem to be only the host with a little of the guest weren't counted.", "The potentials depend on a compound of which our lists have no measured structure. If it isn't really so stable, the defect would usually cost less."], "on HSE06": ["Our DFT code then relaxed the perfect cell and five of the defect's structures in HSE06, on the same lattice but without dispersion forces. The perfect cell's atoms hardly moved. The valence-band top is the perfect cell's highest level, moved by HSE06's step from its k-point to the true top, and the gap of 1.6 eV is HSE06's by our DFT code.", "At each structure's end our DFT code searched for a lower electronic state, with the net spin free. The atoms were held in that search, so it can miss a state that is lower only once they have moved. For the states that count it found none more than 0.03 eV lower.", "With r²SCAN+rVV10, VASP also relaxed the states that are stable or nearly so in a larger supercell, of 128 atoms whose images lie 18.4 Å apart, and corrected them likewise. That changed their energies by +0.04 eV at +1, +0.09 eV at 0 and +0.07 eV at −1. In that cell they and the perfect crystal were last relaxed with four k-points in place of one, which by itself changed their energies by up to 0.02 eV, except that a state with a trapped or a widely spread carrier kept one, and takes that change from a state without it. HSE06 wasn't run in that cell, and its energies at those charges are given the same changes. Any other charge takes the change of the nearest one that was repeated without a trapped carrier. Where its own electron is spread and not trapped, that state takes the change of the one without it.", "As the Fermi level rises through the gap, the defect's charge goes from +1 to 0. (+1/0) lies 1.51 eV above the valence-band top and 0.06 eV below the conduction-band bottom. No negative state was found to be stable in the gap (but no starting structure put a second electron into the first one's distortion).", "That study's energy at a charge of 0 isn't plain r²SCAN's, whose self-interaction tends to spread a carrier. The trapped electron's energy is taken from its orbital, as calculated in the same structure without that carrier.", "At a charge of +1, it has 4 Te at 2.94 to 3.01 Å, where Cd had 4 Te at 2.82 Å. At a charge of 0, with one unpaired electron and 58% of the atoms' spin on one Bi, it has 4 Te at 2.95 to 3.44 Å, where Cd had 4 Te at 2.82 Å, and lies 1.0 Å off the site.", "At a charge of −1 it can rearrange, but the best such structure that was found misses being stable by 0.20 eV where it comes nearest: it has 1 Cd at 2.91 Å and 3 Te at 2.98 to 3.06 Å, where Cd had 4 Te at 2.82 Å (of which 1 Te is now 3.59 Å away), and lies 1.1 Å off the site, and one Te atom has moved 0.9 Å away from the defect's site.", "The defect's own relaxation in HSE06 gained 0.01 eV at +1, 0.00 eV at 0 and 0.01 eV at −1."], "on DD-RSH-CAM": ["Our DFT code then relaxed the perfect cell and five of the defect's structures in DD-RSH-CAM, on the same lattice but without dispersion forces. The perfect cell's atoms hardly moved. The valence-band top is the perfect cell's highest level, moved by DD-RSH-CAM's step from its k-point to the true top, and the gap of 2.0 eV is DD-RSH-CAM's by our DFT code. DD-RSH-CAM's share of exact exchange falls from 100% at short range to 13% at long range, which is the inverse of the crystal's electronic permittivity, and is half way between at 0.4 Å.", "At each structure's end our DFT code searched for a lower electronic state, with the net spin free. The atoms were held in that search, so it can miss a state that is lower only once they have moved. For the states that count it found none more than 0.03 eV lower.", "With r²SCAN+rVV10, VASP also relaxed the states that are stable or nearly so in a larger supercell, of 128 atoms whose images lie 18.4 Å apart, and corrected them likewise. That changed their energies by +0.04 eV at +1, +0.09 eV at 0 and +0.07 eV at −1. In that cell they and the perfect crystal were last relaxed with four k-points in place of one, which by itself changed their energies by up to 0.02 eV, except that a state with a trapped or a widely spread carrier kept one, and takes that change from a state without it. DD-RSH-CAM wasn't run in that cell, and its energies at those charges are given the same changes. Any other charge takes the change of the nearest one that was repeated without a trapped carrier. Where its own electron is spread and not trapped, that state takes the change of the one without it.", "As the Fermi level rises through the gap, the defect's charge goes from +1 to 0. (+1/0) lies 1.68 eV above the valence-band top and 0.28 eV below the conduction-band bottom. No negative state was found to be stable in the gap (but no starting structure put a second electron into the first one's distortion).", "That puts (+1/0) 0.22 eV below HSE06's conduction-band bottom. That study's energy at a charge of 0 isn't plain r²SCAN's, whose self-interaction tends to spread a carrier. The trapped electron's energy is taken from its orbital, as calculated in the same structure without that carrier.", "At a charge of +1, it has 4 Te at 2.96 to 3.02 Å, where Cd had 4 Te at 2.82 Å. At a charge of 0, with one unpaired electron and 57% of the atoms' spin on one Bi, it has 4 Te at 2.94 to 3.42 Å, where Cd had 4 Te at 2.82 Å, and lies 1.0 Å off the site.", "At a charge of −1 it can rearrange, but the best such structure that was found misses being stable by 0.01 eV where it comes nearest: it has 1 Cd at 2.92 Å and 4 Te at 2.96 to 3.56 Å, where Cd had 4 Te at 2.82 Å, and lies 1.1 Å off the site, and one Te atom has moved 0.9 Å away from the defect's site.", "The defect's own relaxation in DD-RSH-CAM gained 0.01 eV at +1, 0.00 eV at 0 and 0.01 eV at −1.", "At a charge of 0 the defect can capture a hole from the valence-band top, which frees 1.68 eV. The atoms then move, by 14.8 amu^½ Å in mass-weighted distance, and give 0.62 eV to phonons, so the emission peaks at 1.06 eV. Of that relaxation, 0.06 eV is the correction for the cell's size, mostly for the ions' polarisation beyond it. The motion and its forces are only those within the cell. By the forces that set off that motion, the phonons' mean energy is 9 meV, and so the Huang–Rhys factor is 73. That makes the band 0.17 eV wide at half its height in the cold, and 0.42 eV at 300 K. The two states' parabolas cross 0.45 eV up, which is the classical barrier to capture without light. Any error in DD-RSH-CAM's gap passes into these energies. Stiff modes rule the phonons' mean energy, so the Huang–Rhys factor is a lower bound. This hybrid's light, as it's calculated here, wasn't checked against measurement. This capture's relaxation rests on one k-point in the first supercell, and has no usable check on more. "]}, "run_times": ["HSE06 single point, with a search for lower states, in our DFT code (54 atoms): 442 s on 8 vCPUs (AMD EPYC).", "HSE06 relaxation, with a search for lower states, in our DFT code, 6 runs (54 atoms): 151 to 1,034 s each on 8 vCPUs (AMD EPYC, Intel Xeon).", "HSE06 band edges of the host in our DFT code (2 atoms): 4 s on 16 vCPUs (AMD EPYC).", "DD-RSH-CAM single point, with a search for lower states, in our DFT code, 2 runs (54 atoms): 200 to 529 s each on 8 vCPUs (AMD EPYC).", "DD-RSH-CAM relaxation, with a search for lower states, in our DFT code, 6 runs (54 atoms): 184 to 1,739 s each on 8 vCPUs (AMD EPYC, Intel Xeon).", "DD-RSH-CAM band edges of the host in our DFT code (2 atoms): 7 s on 16 vCPUs (AMD EPYC).", "HSE06 single point of a reference in our DFT code, 2 runs (2 atoms): 16 to 17 s each on 8 vCPUs (AMD EPYC).", "r²SCAN+rVV10 single point, with a search for lower states, in our DFT code, 3 runs (54 atoms): 55 to 123 s each on 8 vCPUs (AMD EPYC, Intel Xeon).", "r²SCAN+rVV10 single point of a reference in our DFT code, 2 runs (2 atoms): 4 s each on 8 vCPUs (AMD EPYC)."]}